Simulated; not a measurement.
{"formula": "Mg2Ag5Ga", "space_group": "Pbam", "property": "plasma frequency and Fermi velocity", "method": {"name": "r²SCAN", "program": "The DFT code and BoltzTraP2 26.3.1", "known_error": "In our tests on 28 metals, its plasma frequencies missed the measured ones by 13% in the median and were mostly too high, most of all in the magnets Fe and FeSn, at 1.7 and 2.6 times the measured."}, "notes": ["BoltzTraP2 interpolated the bands from 2304 irreducible k-points. The sums over the Fermi surface are at 300 K, without spin–orbit coupling. The plasma frequency is Drude's, unscreened. All electrons are taken to have one mean free path λ, which isn't calculated. Correlations that make electrons heavier are left out."], "structure": {"cell": {"a": 5.705, "b": 11.38, "c": 4.26}, "sites": [["Mg", "4g", 0.2157, 0.1306, 0], ["Ag", "2b", 0, 0, 0.5], ["Ag", "4g", 0.2193, 0.3822, 0], ["Ag", "4h", 0.0373, 0.7444, 0.5], ["Ga", "2d", 0, 0.5, 0.5]], "relaxed_in": "r²SCAN", "starting_structure": "a calculated one from the Alexandria database"}, "values": {"plasma_frequency_eV": 7.19, "rms_fermi_velocity_1e5_m_per_s": 11.3, "resistivity_times_mean_free_path_1e-16_ohm_m2": 11.2, "lowest_plasma_frequency_eV": 7.07, "highest_plasma_frequency_eV": 7.39, "resistivity_times_mean_free_path_along_best_axis_1e-16_ohm_m2": 10.7, "resistivity_times_mean_free_path_along_worst_axis_1e-16_ohm_m2": 11.8}, "ground_state": {"method": "r²SCAN", "program": "dft", "energy_above_hull_meV_per_atom": 10, "magnetic_order": "none"}, "notes_on_the_results": {"notes": ["The plasma frequency is 7.39 eV along c, 7.12 along a and 7.07 along b, with a root mean square of 7.19. On their own k-mesh, these sums have 0.27 states per eV and atom at the Fermi level.", "The resistivity times λ is 10.7 × 10⁻¹⁶ Ω m² along c, 11.3 along a and 11.8 along b, with a harmonic mean of 11.2."]}, "run_times": {"this_property": ["r²SCAN single point with band energies, 12 runs (16 atoms, 180 k-points): from 18 s (bands at 56 k-points) to 58 s (bands at 768 k-points) on 16 vCPUs (Intel Xeon), summing to 8.3 min.", "BoltzTraP2, band interpolation and Boltzmann transport, 5 runs (16 atoms, 8 bands): from 12 s (350 irreducible k-points) to 45 s (2,304 irreducible k-points) on 4 vCPUs, summing to 1.7 min.", "Together these used 2.3 vCPU-hours."]}}